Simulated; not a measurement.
{"series": "Co in place of Ir at the grain boundaries of IrAl (CsCl type)", "what_changes": "the boundary", "about": "These values are gathered from the members' own records, and the series may have further members that aren't given here. A pair of members is compared in the methods that have both. The methods disagree on it if two put it in opposite orders, each by more than any stated margin, and it's otherwise too close to tell if one is within that margin. Signs are counted likewise. A percentage is null where the mean size is within the margin. Agreement between methods doesn't show that they're right.", "quantities": [{"quantity": "segregation energy, in eV: the guest's lowest form at the boundary less its lowest in the bulk, so negative where it's bound", "methods_and_checks": ["r²SCAN relaxations, from a learned potential's search, with the other methods as single points on those structures, scaled to their own lattices. They're at 0 K, with one guest in a small periodic cell. A guest is kept to its named sort of site, in the bulk too, though it may prefer another. In our tests on 6 cases in conducting compounds, twice the area moved the lowest segregation energy by 0.03 eV on average (3% of the mean size, and at most 0.05 eV), and the change in the work of separation by 0.02 eV on average (2% of the mean size, and at most 0.03 eV). Harder searches on other potentials found a form over 0.05 eV lower, in the bulk or at the boundary, in 1 of 20 random cases, and on the faces in 1 of 20. The wider cells were of NiAl, RuAl and TiN, the searches were in those, ZrN and TaN, and neither had a silicide or an antisite. Too few measurements could be compared to pass or fail our segregation energies in conducting compounds. Against the only one, a loosely measured free energy in NiAl, r²SCAN bound the guest too strongly, by 438% of the measured size."], "members": [{"member": "Σ3 (112)[1-10] symmetric tilt boundary", "r²SCAN": -0.06, "PBEsol": 0.01, "RPBE": -0.01}, {"member": "Σ5 (310)[001] symmetric tilt boundary", "r²SCAN": 0.34, "PBEsol": 0.2}, {"member": "Σ3 (111)[1-10] symmetric tilt boundary", "r²SCAN": 0.35, "PBEsol": 0.21, "RPBE": 0.25}]}, {"quantity": "change in the ideal work of separation, in eV for each guest, when the boundary is parted into two free faces, with the guest in its lowest form on or just under either face", "methods_and_checks": ["r²SCAN relaxations, from a learned potential's search, with the other methods as single points on those structures, scaled to their own lattices. They're at 0 K, with one guest in a small periodic cell. A guest is kept to its named sort of site, in the bulk too, though it may prefer another. In our tests on 6 cases in conducting compounds, twice the area moved the lowest segregation energy by 0.03 eV on average (3% of the mean size, and at most 0.05 eV), and the change in the work of separation by 0.02 eV on average (2% of the mean size, and at most 0.03 eV). Harder searches on other potentials found a form over 0.05 eV lower, in the bulk or at the boundary, in 1 of 20 random cases, and on the faces in 1 of 20. The wider cells were of NiAl, RuAl and TiN, the searches were in those, ZrN and TaN, and neither had a silicide or an antisite. Too few measurements could be compared to pass or fail our changes to cohesion in conducting compounds. r²SCAN had the right sign for 0 of 2 guests that mechanical tests find to strengthen NiAl's boundaries, or for 2 of 2 with the guest left where the cut finds it. No other compound was checked."], "members": [{"member": "Σ3 (112)[1-10] symmetric tilt boundary", "r²SCAN": 0.44}, {"member": "Σ5 (310)[001] symmetric tilt boundary", "r²SCAN": 0.13, "PBEsol": 0.12, "RPBE": 0.14}, {"member": "Σ3 (111)[1-10] symmetric tilt boundary", "note": "So its faces are metastable, and the value of a guest that disturbs them is unsure by up to about 0.3 eV.", "r²SCAN": -0.67, "PBEsol": -0.33, "RPBE": -0.4}]}]}